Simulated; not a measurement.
{"formula": "BaSr5Te6", "space_group": "C2/m", "property": "refractive index and optical absorption", "method": {"name": "r²SCAN with spin–orbit coupling, by independent particles, with the shift that would give HSE06's gap without the coupling, and without excitons, local fields or phonons", "program": "dft", "known_error": "In our tests it missed 15 measured gaps of compounds of Tl, Pb or Bi by 0.4 eV on average, mostly too low, and eight refractive indices were 4% too high."}, "notes": ["Each transition is smeared by 0.1 eV, which limits how well an onset is placed.", "The onsets share the error of HSE06's gap. In our tests on 150 semiconductors to which it gave 1 to 4 eV, HSE06 missed the measured gap by 0.3 eV on average, and was up to about 1 eV too narrow in ionic ones.", "The remaining notes are on the crystal's structure and ground state.", "The gap in r²SCAN+rVV10 is typically 20 to 30% too narrow, by our tests.", "With spin–orbit coupling a gap in r²SCAN+rVV10 is usually too narrow, so it needn't be nearer the real one than the gap without."], "caution": "Some of these results are doubtful; see the notes after them.", "values": {"refractive_index_at_long_wavelengths": 2.33, "electronic_permittivity": 5.42, "refractive_index_at_589_nm": 2.51, "birefringence_at_long_wavelengths": 0.001, "birefringence_at_589_nm": 0.001, "abbe_number": null, "onset_of_direct_absorption_at_1_per_μm_eV": 2.83, "onset_above_band_gap_eV": 0.69, "onset_of_direct_absorption_at_10_per_μm_eV": 3.21, "direct_absorption_at_589_nm_per_μm": 0, "efficiency_of_an_ideal_solar_cell_0.5_μm_thick_by_direct_absorption_percent": 4.8}, "structure": {"cell": {"a": 8.24, "b": 14.271, "c": 8.238, "beta": 109.49}, "sites": [["Ba", "2a", 0, 0, 0], ["Sr", "2d", 0, 0.5, 0.5], ["Sr", "4g", 0, 0.3328, 0], ["Sr", "4h", 0, 0.1651, 0.5], ["Te", "4i", 0.2562, 0, 0.746], ["Te", "8j", 0.2446, 0.3296, 0.7455]], "relaxed_in": "r²SCAN+rVV10", "starting_structure": "a calculated one from the Alexandria database"}, "ground_state": {"method": "r²SCAN+rVV10", "program": "dft", "energy_above_hull_meV_per_atom": 7, "magnetic_order": "none"}, "notes_on_the_results": {"notes": ["Every transition is moved up by 0.35 eV, which without the coupling would make the least direct gap 2.97 eV, as in HSE06. The coupling narrows r²SCAN's least direct gap by 0.16 eV, to 2.45 eV, which the shift makes 2.80 eV. It narrows r²SCAN's band gap by 0.27 eV, and the same change turns the 2.41 eV in HSE06 into 2.14 eV.", "Up to 10 eV, the mean ε₂, smoothed, has a peak of 8.4 at 6.1 eV.", "The mean index rises by 0.1828 from 656 to 486 nm, for an Abbe number of 8.3, which doesn't count, since with phonons the crystal would absorb some of that light across its indirect gap.", "Sunlight (AM1.5G) offers 11.7 mA/cm² above the band gap of 2.14 eV, of which a film 500 nm thick on a mirror, with no reflection at its front, absorbs 2.9 by direct transitions. With only the radiative loss of a perfect absorber with that gap, a film's efficiency would be 4.8%. With so indirect a gap a real film also absorbs with a phonon's help, as silicon does, and could be far more efficient.", "Without the coupling, by the same functional and shift, absorption would reach 1 per μm at 3.02 eV, which is 0.61 eV above its band gap of 2.41 eV; the index at 589 nm would be 2.49; a film's efficiency would be 3.4%."]}, "run_times": {"this_property": ["r²SCAN single point, 2 runs (12 atoms): 11 s (3×3×3 k-mesh) and 26 s (100 k-points) on 4 vCPUs (AMD EPYC).", "r²SCAN single point with band energies, 2 runs (12 atoms, 3×3×3 k-mesh): 10 s (bands at 75 k-points) and 17 s (bands at 72 k-points) on 16 vCPUs (AMD EPYC).", "HSE06 single point with band energies, 2 runs (12 atoms, 3×3×3 k-mesh): 34 s (bands at 1 k-point) and 38 s (bands at 4 k-points) on 16 vCPUs (AMD EPYC).", "r²SCAN+SOC single point with band energies (12 atoms, 3×3×3 k-mesh, with a search for the band edges over many further k-points): 14 s on 16 vCPUs (AMD EPYC).", "r²SCAN+SOC single point with independent-particle optics (12 atoms, 4×4×4 k-mesh, 8×8×8 k-mesh for the optics, 214 empty bands): 26 min on 32 vCPUs (AMD EPYC).", "r²SCAN single point with independent-particle optics (12 atoms, 4×4×4 k-mesh, 8×8×8 k-mesh for the optics, 107 empty bands): 3.0 min on 16 vCPUs (AMD EPYC).", "r²SCAN single point with independent-particle optics (12 atoms, 36 k-points, 107 empty bands): 13 min on 4 vCPUs (AMD EPYC).", "Together these used 16 vCPU-hours."]}}